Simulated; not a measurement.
{"formula": "WOCl4", "space_group": "I4", "property": "relaxed structure and ground state", "method": {"name": "r²SCAN", "program": "VASP 6.6.1", "in_general": "The crystal is relaxed with density functional theory in VASP, a plane-wave PAW code, using r²SCAN, a meta-GGA functional, with spin. DFT starts from a learned potential's guess (PET-MAD or PET-OMat) where that lies near the starting structure, and from the starting structure too where the guess goes far. A few collinear magnetic orders are tried wherever a moment survives, and the relaxation keeps the starting symmetry unless such an order lowers it. All this is at 0 K, for perfectly ordered crystals, without zero-point energy, spin–orbit coupling, a Hubbard U or long-range dispersion forces. VASP gives the energies, forces and stresses, and our own optimiser moves the atoms and the cell, with the stress corrected for the finite cutoff."}, "structure": {"cell": {"a": 8.777, "c": 3.922}, "sites": [["W", "2a", 0, 0, 0], ["O", "2a", 0, 0, 0.4416], ["Cl", "8c", 0.0659, 0.7495, 0.9248]], "relaxed_in": "r²SCAN", "starting_structure": "a measured one from the Crystallography Open Database", "before_relaxation": {"space_group": "I4", "cell": {"a": 8.48, "c": 3.995}, "sites": [["W", "2a", 0, 0, 0], ["O", "2a", 0, 0, 0.455], ["Cl", "8c", 0.0669, 0.7416, 0.9211]]}}, "values": {"volume_Å3_per_atom": 25.18, "density_g_per_cm3": 3.76, "formation_energy_eV_per_atom": -1.385, "cohesive_energy_eV_per_atom": 4.04, "band_gap_eV": 2.15, "least_direct_gap_eV": 2.34, "magnetic_order": "none"}, "measured": ["Measured at an unlisted temperature: a = 8.480 Å and c = 3.995 Å (Hess and Hartung, Zeitschrift für anorganische und allgemeine Chemie 344, 157, 1966; COD 1537407). The relaxed volume is 5.2% larger. In the measured cell, the relaxed fractional coordinates put every atom within 0.07 Å of its measured place."], "notes_on_the_results": {"notes": ["Relaxed WOCl₄: space group I4, 6 atoms in the primitive cell, 25.18 Å³ per atom, 3.76 g/cm³", "Neighbours: W has 2 O at 1.73 and 2.19 Å and 4 Cl at 2.29 Å [WO₂Cl₄ octahedron, uneven bonds, angles 83 to 97°]. O has 2 W at 1.73 and 2.19 Å (180° apart). Cl has 1 W at 2.29 Å. The shortest W–W distance is 3.92 Å.", "The strongest bonds, judged by their lengths, form chains, and the shortest contact between those is Cl–Cl at 3.76 Å.", "Formation energy: −1.385 eV per atom, from bcc W (space group Im-3m), O₂ molecules and Cl₂ molecules.", "Cohesive energy: 4.04 eV per atom, from free atoms. The elements' own are W 7.98, O 2.81, Cl 1.28. These all leave out spin–orbit coupling, which usually lowers a free atom's energy more than a bound one's, and so would probably lower the crystal's cohesive energy by up to about 0.09 eV per atom.", "Magnetism: no moments survive from a start with parallel spins.", "Band gap (r²SCAN): 2.15 eV, indirect, from a point near k = (0.07, 0.8, 0.24) to Γ. The least direct gap is 2.34 eV, at a point near k = (0.09, 0.23, 0.02). Here k is in the reciprocal axes of the conventional cell."]}, "run_times": {"this_calculation": ["VASP, r²SCAN single point (6 atoms, 45 k-points, spin-polarised, light settings): 50 s on 4 vCPUs (AMD EPYC).", "The learned potential PET-OMat, finite-difference Hessian to precondition DFT's relaxation, 2 runs (6 atoms): 11 s each on 4 vCPUs (AMD EPYC).", "VASP, r²SCAN relaxation (6 atoms, 45 k-points, 6 steps): 3.7 min on 4 vCPUs (AMD EPYC).", "VASP, r²SCAN relaxation (6 atoms, 160 k-points, 3 steps): 71 s on 16 vCPUs (AMD EPYC).", "VASP, r²SCAN single point with band energies (6 atoms, 81 k-points, bands at 128 k-points): 3.3 min on 4 vCPUs (AMD EPYC).", "Together these used 52 vCPU-minutes."]}}